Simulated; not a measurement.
{"material": "amorphous Hf₅₀Si₄₅Ta₅ oxide", "nominal_atomic_percent": {"Hf": 16.53, "O": 66.94, "Si": 14.88, "Ta": 1.65}, "how_its_cells_were_made": "The learned potential PET-MAD-S 1.6 cooled 6 melts of about 102 atoms (starting temperature 4200 to 4500 K) at 91 to 99 K/ps, with its pressure corrected to DFT's, to 45% of their starting temperature, and then to 300 K in a few ps. VASP, in r²SCAN+rVV10 without spin, then relaxed each glass's atoms and volume at 0 K. Springs kept the hot anions from pairing. So fast a quench leaves more disorder than a real glass has, and the composition may really crystallise or unmix.", "cell": "Number 5 of 6. One cell's values scatter about the glass's.", "atoms_in_the_cell": {"Hf": 17, "O": 66, "Si": 16}, "structure": {"method": "A learned potential's quench, last relaxed in r²SCAN+rVV10 by our DFT code.", "cubic_cell_side_angstrom": 10.968, "positions_angstrom": {"Hf": [[5.98, 2.5, 8.43], [2.77, 2.81, 8.72], [10.76, 7.44, 0.63], [7.32, 2.1, 3.18], [7.65, 4.99, 4.02], [6.19, 10.54, 1.41], [1.42, 9.82, 2.28], [8.34, 5.36, 10.22], [9.03, 2.51, 9.19], [3.85, 8.9, 5.09], [1.76, 6.03, 6.61], [9.53, 0.13, 1.53], [2.64, 6.63, 2.89], [4.33, 0.9, 6.11], [4.6, 3.99, 5.08], [9.84, 3.86, 1.75], [2.51, 8.27, 9.65]], "O": [[9.45, 9.77, 9.07], [4.23, 6.49, 10.18], [0.74, 0.49, 1.27], [1.52, 9.51, 8.46], [5.75, 8.92, 2.33], [8.99, 7.38, 9.94], [4.59, 4.32, 0.79], [4.13, 9.19, 9.09], [10.67, 2.65, 8.02], [4.63, 6.74, 1.65], [1.39, 6.01, 4.47], [3.59, 4.74, 3.32], [6.65, 5.94, 0.12], [0.44, 10.27, 6.1], [4.44, 2.12, 9.51], [10.07, 7.85, 7.37], [10.04, 1.23, 10.65], [10.7, 10.45, 3.54], [7.09, 1.26, 4.98], [4.25, 4.36, 8.55], [4.42, 7.23, 3.93], [5.42, 1.28, 2.32], [2.22, 5.29, 1.39], [0.52, 3.1, 0.95], [6.98, 6.7, 3.16], [8.94, 3.55, 10.95], [9.68, 4.81, 8.75], [1.95, 8.08, 6.21], [1.49, 4.55, 8.31], [3.02, 0.06, 2.58], [0.41, 7.68, 9.64], [7.85, 3.99, 2.32], [10.95, 5.04, 6.44], [7.74, 0.16, 2.53], [5.31, 2.75, 6.53], [1.68, 1.73, 9.98], [5.76, 6.4, 8.01], [0.46, 7.06, 2.55], [9.97, 7.27, 4.83], [9.65, 1.09, 5.48], [6.13, 5.47, 5.55], [5.36, 0.35, 7.85], [7.78, 7.23, 6.33], [10.34, 9.2, 1.29], [7.25, 3.81, 9.22], [5.28, 8.08, 6.18], [3.38, 5.22, 6.06], [3.86, 2.07, 4.35], [6.82, 9.48, 8.95], [8.45, 3.33, 4.9], [8.0, 10.22, 0.29], [2.4, 8.62, 3.54], [9.36, 1.97, 2.44], [3.02, 10.28, 6.43], [9.0, 9.52, 5.51], [7.69, 0.96, 9.38], [2.94, 6.79, 8.23], [9.69, 5.77, 0.83], [3.08, 2.57, 1.91], [9.88, 5.11, 3.49], [6.07, 3.68, 3.8], [5.36, 10.78, 10.62], [4.79, 10.5, 4.69], [2.83, 1.91, 7.03], [8.0, 2.25, 7.32], [1.92, 8.39, 0.72]], "Si": [[3.32, 4.15, 1.8], [9.16, 8.0, 6.02], [5.11, 5.8, 0.4], [8.02, 10.35, 9.62], [9.95, 8.21, 8.94], [10.19, 10.59, 5.1], [6.2, 6.82, 6.5], [4.32, 5.94, 8.61], [1.64, 9.56, 6.87], [8.31, 1.96, 5.79], [5.35, 10.23, 9.09], [3.82, 1.44, 2.82], [10.9, 4.24, 7.84], [5.6, 7.41, 2.82], [10.85, 6.32, 3.9], [0.62, 1.7, 0.17]]}}, "density": {"method": "The volume that VASP's r²SCAN+rVV10 gave after the learned potential's quench.", "known_error": "It was 4% from the measured density (root mean square) in 45 oxide glasses and dense films.", "g_per_cm3": 5.71}, "thermal_conductivity": {"method": "Calculated by the harmonic theory of Allen and Feldman, in r²SCAN+rVV10 without spin, by our plane-wave PAW DFT code. That relaxed the cell's atoms again at its volume, to 0.003 eV/Å, and found its force constants by perturbation theory, at 500 eV and Γ. They were interpolated to 4×4×4 wavevectors, with the long-ranged forces of the Born charges. A mode's diffusivity sums its couplings to the others by the heat flux, and we gave that sum's delta function a Gaussian's standard deviation of 1.3 meV, which is four spacings of the lower half of the modes. The modes have Bose–Einstein statistics, and the structure is frozen at every temperature. Anharmonicity, the long free paths of sound waves, any electrons' heat and a film's interfaces are left out.", "known_error": "It usually reads low, and it failed its check on films. For about 55 bulk oxide glasses at room temperature, it gave a median 0.8 of the measured value, and 0.65 to 1.1 for eight in ten. About a quarter of those were measured as diffusivities, which we multiplied by our own heat capacities. For 19 oxide and nitride films the median was 0.8 too, but that range was 0.5 to 1.6, and it predicted the changes between one laboratory's films no better than assuming none. In–Zn and In–Ga–Zn oxides read 0.45 to 0.75, and no oxide of Hf or Zr could be checked. Other temperatures are nearly unchecked, and the cold values can be much lower still, as Si₃N₄'s was at 100 K.", "cautions": ["Some of these results are doubtful; see the notes after them."], "at_300_k_w_per_m_k": 0.639, "along_x_y_and_z_at_300_k_w_per_m_k": [0.659, 0.628, 0.631], "by_temperature_w_per_m_k": {"100 K": 0.335, "150 K": 0.449, "200 K": 0.532, "250 K": 0.593, "300 K": 0.639, "400 K": 0.703, "500 K": 0.742, "600 K": 0.767}, "notes_on_the_results": {"cautions": ["In this cell, some interpolated modes away from Γ are imaginary, and are left out."]}}, "dielectric_response": {"method": "Perturbation theory in r²SCAN+rVV10 by our DFT code, on a shifted 2×2×2 mesh, with the ions' part from the harmonic modes at Γ. One soft mode can dominate that part in a cell.", "known_error": "These weren't themselves checked against measurements. In 356 oxide cells both constants were a median 2% above those of a method in VASP, whose static constant erred by about 25% against measured oxides. That one was 1.6 to 1.8 times too high for five of nine films with much La or Zr, and only 0.4 to 0.6 of the four highest measured constants, those of Nb₂O₅, SrTa₂O₆, LaLuO₃ and a bismuth borate.", "electronic_dielectric_constant": 3.17, "static_dielectric_constant": 11.0, "mean_born_charges_e": {"Hf": 4.62, "O": -2.03, "Si": 3.48}}, "run_times": ["r²SCAN+rVV10 relaxation, perturbation theory with a field and Allen–Feldman sums in our DFT code (99 atoms): 654 s on 16 vCPUs (AMD EPYC)."]}